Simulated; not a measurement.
{"formula": "Y2Pt4Ga3Sn", "space_group": "P-4m2", "property": "optical response and colour of a metal", "method": {"name": "r²SCAN", "program": "dft", "known_error": "In our tests on 21 metals, its reflectance near 633 nm missed the measured one by 4 percentage points in the median, but by 19 to 28 in copper, TiN and AuAl₂, and in an earlier test by 38 in VN."}, "notes": ["The spectrum is that of independent particles, without local fields or spin–orbit coupling. The free electrons' damping isn't calculated, but taken as 0.1 eV. The transitions between bands are smeared by 0.1 eV, and their lifetimes, which would smooth peaks and dips, are left out.", "A reflectance is a flat surface's at normal incidence, and the colour is that of its mirror reflection in daylight. They and ε are means over polarisations. The film is free-standing and has that mean ε, and the sunlight is AM1.5G. The sphere is far smaller than the wavelength, and a value for a range is a mean over photon energy. The dip is the lowest clear local minimum from 390 to 750 nm, and its place is only rough.", "The lowest plasmon is taken as the first energy at which ε₁ rises through zero with an ε₂ under 2, or under 5 if that zero is sharp. The strongest peak of energy loss can lie far higher. Over 8 eV ε₁ often grazes zero, so the plasmon can be many eV wide, and another zero could have counted. Its energy hasn't been tested against measurement."], "values": {"unscreened_plasma_energy_of_free_electrons_eV": 4.29, "least_unscreened_plasma_energy_over_polarisations_eV": 3.46, "polarisation_of_plasmon_and_onset": "across c", "lowest_plasmon_eV": 14.33, "interband_onset_eV": null, "reflectance_percent": {"450 nm": 44, "550 nm": 52, "633 nm": 56, "650 nm": 57}, "permittivity_at_633_nm": {"ε1": -3.2, "ε2": 14}, "dip_in_reflectance": {"wavelength_nm": 400, "reflectance_percent": 38}, "interband_ε2": {"0.5 eV": 68, "0.75 eV": 50, "1 eV": 37, "1.25 eV": 29, "1.5 eV": 25, "2 eV": 14, "3 eV": 9.0, "5 eV": 7.4}, "plasmonic_quality_−ε1/ε2_at_633_nm": 0.24, "colour_CIELAB": {"L*": 77, "a*": 0, "b*": 8, "C*": 8}, "sunlight_absorbed_by_an_opaque_piece_percent": 41, "daylight_through_a_10_nm_film_percent": 32, "width_of_hyperbolic_range_eV": 0.0, "absorption_of_a_small_sphere_in_water_um2_per_um3": {"400 to 700 nm": 21, "700 to 1350 nm": 5.4}, "mean_interband_ε2_from_800_to_2500_nm": 40}, "structure": {"cell": {"a": 4.127, "c": 11.122}, "sites": [["Y", "2g", 0, 0.5, 0.2437], ["Pt", "1a", 0, 0, 0], ["Pt", "1b", 0.5, 0.5, 0], ["Pt", "2g", 0, 0.5, 0.6514], ["Ga", "1c", 0.5, 0.5, 0.5], ["Ga", "2g", 0, 0.5, 0.8695], ["Sn", "1d", 0, 0, 0.5]], "relaxed_in": "r²SCAN", "starting_structure": "a calculated one from the Alexandria database"}, "ground_state": {"method": "r²SCAN", "program": "dft", "energy_above_hull_meV_per_atom": 31, "magnetic_order": "none"}, "notes_on_the_results": {"notes": ["The free electrons' plasma energy is 4.29 eV (4.6 across c and 3.5 along c). The plasmon is given for light polarised across c, where the crystal conducts best. That polarisation's ε₁ first rises through zero at 2.03 eV, but with an ε₂ of 16 that is too damped to count as a plasmon. The lowest zero that is sharp, or has little loss, is the plasmon at 14.33 eV.", "For light polarised across c, the ε₂ of the transitions between bands is already over 1 at 0.3 eV, the lowest energy that is looked at, so no onset is given. A clear window, in which it stays under 1 just above the plasmon, is looked for only where the plasmon lies under 5 eV.", "At 633 nm, by axis, ε is −0.47 + 16i across c and −8.8 + 9.3i along c. Depending on the polarisation, it reflects 51% across c and 66% along c, a contrast of 15 points.", "The absorption of a small sphere of it in water has no strong, clear peak between 0.5 and 5 eV, but rises to 58 μm² per μm³ by 5 eV. The sphere's plasmon needs ε₁ near −3.5 and a small ε₂.", "From 4.77 eV to 5.45 eV, ε₁ is negative for one polarisation and positive for another, and that is the widest of several such stretches. But to count as hyperbolic it has to be larger in size than ε₂ in both, and no such range is 0.05 eV wide. Within that stretch it comes nearest at 5.00 eV, where ε is 0.97 + 7.2i across c and −3.1 + 7.8i along c."]}, "run_times": {"this_property": ["r²SCAN single point with independent-particle optics (10 atoms, 324 k-points, 162-point k-mesh for the optics, 162 bands, k·p interpolation between the k-points): 1.9 min on 4 vCPUs (AMD EPYC)."]}}